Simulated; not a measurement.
{"formula": "Rb2LiAsO4", "space_group": "Cmc2_1", "property": "dielectric response", "method": {"name": "r²SCAN perturbation theory, at 0 K", "program": "dft", "known_error": "In our tests against measurements, in r²SCAN, electronic permittivities of main-group and closed-shell compounds were typically 4% too high (65 crystals), and static ones under 20 were 4% off (85, mostly measured at room temperature)."}, "notes": ["The indices and the reflectance, at normal incidence, hold well below the gap and above the vibrations, and the polarisability is by Clausius and Mossotti's relation. A single permittivity is a mean over directions, and the single index and the reflectance follow from the mean electronic permittivity. The principal indices are listed lowest first, and the birefringence is their spread.", "Tensors have x along a and y in the plane of a and b, and a Born tensor is that of the atom at its site's listed position, with a row for each direction of the field. An element's sites are numbered in the structure's order.", "The listed frequencies are harmonic, at Γ and transverse, with each degenerate set given once. Stability away from Γ wasn't calculated.", "The static permittivity is for a cell that keeps its shape, so it leaves out any part from a piezoelectric strain.", "The remaining notes are on the crystal's structure and ground state.", "The gap in r²SCAN is typically 20 to 30% too narrow, by our tests."], "structure": {"cell": {"a": 5.803, "b": 11.713, "c": 7.876}, "sites": [["Rb", "4a", 0, 0.0583, 0], ["Rb", "4a", 0, 0.3962, 0.1483], ["Li", "4a", 0, 0.2039, 0.4192], ["As", "4a", 0, 0.3103, 0.7055], ["O", "4a", 0, 0.1666, 0.6732], ["O", "4a", 0, 0.3665, 0.5062], ["O", "8b", 0.2373, 0.355, 0.8107]], "relaxed_in": "r²SCAN", "starting_structure": "a measured one from the Crystallography Open Database"}, "values": {"static_permittivity": 7.17, "electronic_permittivity": 2.56, "ionic_permittivity": 4.61, "refractive_index": 1.6, "principal_refractive_indices": [1.596, 1.598, 1.603], "birefringence": 0.007, "reflectance_below_the_gap": 0.053, "electronic_polarisability_Å3_per_formula_unit": 10.9, "static_permittivity_tensor": [[7.03, 0, 0], [0, 7.5, 0], [0, 0, 6.98]], "electronic_permittivity_tensor": [[2.55, 0, 0], [0, 2.55, 0], [0, 0, 2.57]], "born_charges_e": [{"site": "Rb1", "mean": 1.25, "tensor": [[1.29, 0, 0], [0, 1.25, -0.06], [0, 0.01, 1.22]]}, {"site": "Rb2", "mean": 1.23, "tensor": [[1.18, 0, 0], [0, 1.16, -0.02], [0, 0, 1.34]]}, {"site": "Li", "mean": 1.01, "tensor": [[1.11, 0, 0], [0, 0.82, 0.12], [0, 0.22, 1.09]]}, {"site": "As", "mean": 2.94, "tensor": [[2.96, 0, 0], [0, 2.87, 0.03], [0, 0.1, 2.98]]}, {"site": "O1", "mean": -1.6, "tensor": [[-1.3, 0, 0], [0, -2.12, -0.13], [0, -0.09, -1.39]]}, {"site": "O2", "mean": -1.59, "tensor": [[-1.27, 0, 0], [0, -1.44, 0.3], [0, 0.2, -2.07]]}, {"site": "O3", "mean": -1.61, "tensor": [[-1.98, -0.17, -0.42], [-0.18, -1.27, -0.08], [-0.44, -0.11, -1.59]]}], "infrared_active_frequencies_cm-1": [61, 72, 75, 86, 90, 93, 93, 94, 100, 105, 107, 114, 132, 150, 174, 199, 307, 328, 329, 358, 359, 376, 385, 408, 413, 431, 490, 515, 529, 780, 787, 795, 807, 819, 834, 862], "permittivity_that_each_adds": [0.13, 0.01, 0.01, 0.0, 0.33, 0.67, 0.11, 1.24, 0.01, 0.07, 0.76, 0.1, 0.03, 0.0, 0.01, 0.02, 0.0, 0.04, 0.0, 0.01, 0.0, 0.23, 0.21, 0.07, 0.08, 0.01, 0.06, 0.06, 0.03, 0.01, 0.08, 0.05, 0.0, 0.11, 0.03, 0.01], "other_optical_frequencies_cm-1": [50, 65, 89, 126, 150, 295, 359, 511, 820], "highest_polar_longitudinal_frequency_cm-1": 875}, "ground_state": {"method": "r²SCAN", "program": "dft", "energy_above_hull_meV_per_atom": 0, "magnetic_order": "none"}, "notes_on_the_results": {"notes": ["Of the 4.61 that the ions add to the mean permittivity, 1.24 comes from the vibration at 94 cm⁻¹ (kinetic energy 49% Rb, 28% O and 23% As), 0.76 from that at 107 cm⁻¹ (50% Rb, 26% As and 22% O) and 0.67 from that at 93 cm⁻¹ (51% Rb, 34% O and 14% As). The lowest vibration that adds 0.1 or more is at 61 cm⁻¹ (89% Rb), and adds 0.13. The polar vibrations' mean frequency, weighted by what each adds and taken over inverse squares, is 107 cm⁻¹.", "The lowest optical vibration's kinetic energy is 75% Rb and 23% O, and the highest one's 84% O and 14% As."]}, "run_times": {"this_property": ["r²SCAN DFPT Γ-point phonons, permittivity and Born charges with their ground state (16 atoms, 45 k-points, further k-points of its own for the field's response): 51 s on 16 vCPUs (Intel Xeon)."]}}